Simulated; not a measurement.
{"formula": "Mg2CoNiGe2", "space_group": "Ibam", "property": "magnetic ground state among collinear orders", "method": {"name": "r²SCAN", "program": "dft", "known_error": "On metals of V to Ni other than oxides and halides in our tests, it told rightly whether a magnet has a net moment or is an antiferromagnet in 82 of 96, made strong magnets' net moments 14% too large on average, and gave moments to 13 of 22 that have no magnetic order. Its competing phases and elements may have used any of our builds. Put on one zero, their energies agreed within 0.13 meV per atom in nine of ten, but about one magnetic run in fifty ended in another state."}, "notes": ["The moments are spins alone, and a site's is that within a sphere whose radius is about 0.4 of its atom's shortest bond.", "r²SCAN puts the magnetic metals Cr, Fe and Co too low in energy beside many of their compounds, so one that has been made can seem unstable, most of all where that element is among its competing phases.", "Plain r²SCAN's moments in the antiferromagnetic metals that we tested were about right where the measured ones are large, but 1 to 2 μB too high where those are about 2 μB or less. Plain r²SCAN also gives moments, small or large, to many metals that have no magnetic order."], "caution": "Some of these results are doubtful; see the notes after them.", "structure": {"cell": {"a": 5.542, "b": 12.211, "c": 5.501}, "sites": [["Mg", "8j", 0.247, 0.3412, 0], ["Co", "4a", 0, 0, 0.25], ["Ni", "4b", 0.5, 0, 0.25], ["Ge", "8j", 0.246, 0.114, 0]], "relaxed_in": "r²SCAN", "starting_structure": "a calculated one from the Alexandria database"}, "values": {"magnetic_order": "antiferromagnetic", "kind_of_order_is_decided_in_this_method": true, "net_moment_μB_per_formula_unit": 0.0, "site_moments_μB": {"Co": [1.14, -1.14], "Ni": [0.17, -0.17]}, "list_of_orders": [{"order": "the ground state's order (spins opposed in all of the Co–Co pairs at 2.78 Å, none at 5.55 Å and all at 6.66 Å)", "energy_meV_per_magnetic_atom": -11.8}, {"order": "spins opposed in all of the Co–Co pairs at 2.78 Å, none at 5.55 Å and none at 6.66 Å", "energy_meV_per_magnetic_atom": -1.0}, {"order": "parallel spins", "energy_meV_per_magnetic_atom": 0}, {"order": "spins opposed in none of the Co–Co pairs at 2.78 Å, none at 5.55 Å and all at 6.66 Å", "energy_meV_per_magnetic_atom": 10.8}]}, "ground_state": {"method": "r²SCAN", "program": "dft", "energy_above_hull_meV_per_atom": 7}, "notes_on_the_results": {"notes": ["By their coarse meshes of k-points, the list's energies can be several meV off.", "Spins are opposed in all of the Co–Co pairs at 2.75 Å. The spins form alternating (011) layers, 2.5 Å apart.", "This is the lowest state found from nine collinear starts. The list's distances and energies, per Co, are from rougher runs with fewer k-points, on the structure relaxed from parallel spins. With the two compared states relaxed and with the full k-points, this state lies 22 meV per Co below parallel spins. The list leaves out further states, from +21 up."]}}